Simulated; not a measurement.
{"formula": "NaBrO3", "space_group": "P2_13", "property": "Seebeck coefficient against doping and temperature", "of": {"carriers": "electrons"}, "method": {"name": "Boltzmann equation at a constant relaxation time, on HSE06's bands with spin–orbit coupling, as our own script fitted them to its levels and r²SCAN's", "program": "The DFT code and BoltzTraP2 26.3.1", "known_error": "In our only tests with gaps over 1 eV in r²SCAN, on three oxides and TiCoSb, whose gaps reach 2.2 eV, it fell short of all 14 measured coefficients, typically by a third."}, "notes": ["BoltzTraP2 interpolated the bands from 65 k-points that symmetry leaves distinct, and misses further points near the edges by about 3 meV.", "Each mass is that of one parabolic band with as many electrons and the same conductivity or Seebeck coefficient.", "While one sign of carrier conducts, the coefficient depends on how the relaxation time changes with energy, and not on its length. The second set of values has scattering in proportion to the density of states, which in doped crystals missed measurements by more, nearly always falling short, and sometimes had the wrong sign.", "Doping only moves the Fermi level in the static crystal's bands, which is crude at 10²¹ per cm³. Phonon drag and polarons are left out, and whether the crystal can be so doped or so heated isn't calculated.", "The remaining notes are on the crystal's structure and ground state.", "The gap in r²SCAN is typically 20 to 30% too narrow, by our tests."], "caution": "Some of these results are doubtful; see the notes after them.", "values": {"net_doping_per_cm3": [1e+18, 1e+19, 1e+20, 1e+21], "seebeck_coefficient_microvolt_per_K": {"300 K": [-758, -560, -361, -163], "600 K": [-808, -610, -411, -212], "900 K": [-842, -644, -445, -247]}, "seebeck_coefficient_with_scattering_by_density_of_states_microvolt_per_K": {"300 K": [-737, -538, -340, -142], "600 K": [-795, -596, -398, -200], "900 K": [-841, -643, -445, -249]}, "conductivity_over_relaxation_time_1e18_per_ohm_m_s": {"300 K": [0.0064, 0.064, 0.64, 5.8], "600 K": [0.0042, 0.042, 0.42, 3.9], "900 K": [0.0031, 0.031, 0.31, 2.9]}, "fermi_level_above_the_conduction_band_bottom_eV": {"300 K": [-0.18, -0.12, -0.06, 0.01], "600 K": [-0.41, -0.29, -0.17, -0.04], "900 K": [-0.65, -0.47, -0.29, -0.1]}, "conductivity_mass_in_electron_masses": {"300 K": [4.4, 4.4, 4.4, 4.9], "600 K": [6.7, 6.7, 6.7, 7.3], "900 K": [9.0, 9.0, 9.0, 9.6]}, "seebeck_mass_in_electron_masses": {"300 K": [7.8, 7.7, 7.7, 6.9], "600 K": [5.7, 5.7, 5.7, 5.3], "900 K": [5.0, 5.0, 4.9, 4.8]}, "highest_power_factor_over_relaxation_time_1e10_W_per_m_K2_s": {"300 K": 16, "600 K": 17, "900 K": 18}, "doping_at_that_power_factor_per_cm3": {"300 K": 8e+20, "600 K": 1e+21, "900 K": 1e+21}, "seebeck_coefficient_at_that_power_factor_microvolt_per_K": {"300 K": -186, "600 K": -212, "900 K": -247}, "gap_of_these_bands_eV": 6.3}, "structure": {"cell": {"a": 6.671}, "sites": [["Na", "4a", 0.0774, 0.0774, 0.0774], ["Br", "4a", 0.4039, 0.4039, 0.4039], ["O", "12b", 0.0058, 0.2147, 0.4017]], "relaxed_in": "r²SCAN", "starting_structure": "a measured one from the Crystallography Open Database"}, "ground_state": {"method": "r²SCAN", "program": "dft", "energy_above_hull_meV_per_atom": 127, "magnetic_order": "none"}, "notes_on_the_results": {"notes": ["The bands are r²SCAN's, corrected by a fit to HSE06's own levels at 34 k-points. Near the edges the fit misses a point that is left out of it by about 4 meV, on average.", "The bands have a gap of 6.30 eV, against a gap of 5.13 eV in r²SCAN with spin–orbit coupling.", "Within 0.3 eV of their bottom, the conduction bands have minima at a point near k = (0.38, 0, 0) (one valley, in one spin–orbit branch), at X (3 valleys, in one spin–orbit branch, 0.01 eV higher), at X (3 valleys, 0.06 eV higher), at a point near k = (0.3, 0.13, 0) (12 valleys, in one spin–orbit branch, 0.20 eV higher) and further off at other points. Here k is in the reciprocal axes of the conventional cell. Valleys with a barrier of under 15 meV between them count as one. Where the coupling parts the spins, a valley that is named for a point may lie beside it.", "The highest power factor is sought among the dopings of 10¹⁷ to 10²¹ per cm³ that give the coefficient the carriers' own sign, and leave the Fermi level within 0.5 eV of the gap. At 600 and 900 K it is still rising at one of those limits."]}, "run_times": {"this_property": ["r²SCAN+SOC single point with band energies, 4 runs (20 atoms, 32 k-points): from 14 s (bands at 4 k-points) to 48 s (bands at 67 k-points) on 16 vCPUs (Intel Xeon), summing to 92 s.", "Gaussian-process model of a hybrid's correction to the bands, 3 runs: 2 to 3 s each on 4 vCPUs (AMD EPYC), summing to 7 s.", "HSE06+SOC single point with band energies, 3 runs (20 atoms, 3×3×3 k-mesh, light settings): from 3.0 min to 4.5 min (both of those: bands at 9 k-points) on 32 vCPUs (Intel Xeon), summing to 11 min.", "BoltzTraP2, band interpolation and Boltzmann transport (20 atoms, 46 bands, 65 irreducible k-points): 11 s on 4 vCPUs (AMD EPYC).", "BoltzTraP2, band interpolation and search for valleys (20 atoms, 46 bands, 65 irreducible k-points): 3 s on 4 vCPUs (AMD EPYC).", "Together these used 6.1 vCPU-hours."]}}